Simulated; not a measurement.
{"formula": "SrCrRhP2", "space_group": "I-4m2", "property": "magnetic ground state among collinear orders", "method": {"name": "r²SCAN", "program": "dft", "known_error": "On metals of V to Ni other than oxides and halides in our tests, it told rightly whether a magnet has a net moment or is an antiferromagnet in 82 of 96, made strong magnets' net moments 14% too large on average, and gave moments to 13 of 22 that have no magnetic order. Its competing phases and elements may have used any of our builds. Put on one zero, their energies agreed within 0.13 meV per atom in nine of ten, but about one magnetic run in fifty ended in another state."}, "notes": ["The moments are spins alone, and a site's is that within a sphere whose radius is about 0.4 of its atom's shortest bond.", "Plain r²SCAN's moments in the antiferromagnetic metals that we tested were about right where the measured ones are large, but 1 to 2 μB too high where those are about 2 μB or less. Plain r²SCAN also gives moments, small or large, to many metals that have no magnetic order."], "caution": "Some of these results are doubtful; see the notes after them.", "values": {"magnetic_order": "antiferromagnetic", "kind_of_order_is_decided_in_this_method": true, "net_moment_μB_per_formula_unit": 0.0, "site_moments_μB": {"Cr": [2.37, -2.37], "Rh": [0.21, -0.21], "P": [0.11, -0.11]}, "list_of_orders": [{"order": "the ground state's order (spins opposed in none of the Cr–Cr pairs at 3.94 Å and all at 6.60 Å)", "energy_meV_per_magnetic_atom": -32}, {"order": "spins opposed in none of the Cr–Cr pairs at 3.94 Å and half at 6.60 Å", "energy_meV_per_magnetic_atom": -15.2}, {"order": "parallel spins", "energy_meV_per_magnetic_atom": 0}, {"order": "spins opposed in half of the Cr–Cr pairs at 3.94 Å and half at 6.60 Å", "energy_meV_per_magnetic_atom": 159}, {"order": "spins opposed in all of the Cr–Cr pairs at 3.94 Å and half at 6.60 Å", "energy_meV_per_magnetic_atom": 291}]}, "structure": {"cell": {"a": 3.954, "c": 11.845}, "sites": [["Sr", "2a", 0, 0, 0], ["Cr", "2c", 0, 0.5, 0.25], ["Rh", "2d", 0, 0.5, 0.75], ["P", "4e", 0, 0, 0.3567]], "relaxed_in": "r²SCAN", "starting_structure": "a calculated one from the Alexandria database"}, "ground_state": {"method": "r²SCAN", "program": "dft", "energy_above_hull_meV_per_atom": 0}, "notes_on_the_results": {"notes": ["By their coarse meshes of k-points, the list's energies can be several meV off.", "Spins are parallel out to 5.59 Å, and opposed in all of the Cr–Cr pairs at 6.55 Å and in none at 7.91 Å. The spins form alternating (001) layers, 5.9 Å apart.", "This is the lowest state found from six collinear starts. The list's distances and energies, per Cr, are from rougher runs with fewer k-points, on the structure relaxed from parallel spins. With the two compared states relaxed and with the full k-points, this state lies 33 meV per Cr below parallel spins. The list leaves out the state without moments, which lies at +645."]}}